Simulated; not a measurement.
{"formula": "VMo3Se8", "space_group": "P-6m2", "property": "relaxed structure and formation energy", "method": {"name": "r²SCAN+rVV10", "program": "dft", "known_error": "On layered crystals in our tests, it missed measured formation enthalpies by 0.08 eV per atom and volumes by 1.9% on average. Its competing phases and elements may have used one too. Put on one zero, their energies agreed within 0.13 meV per atom in nine of ten, but about one magnetic run in fifty ended in another state."}, "notes": ["A learned potential took the relaxation's first steps, and DFT finished it. No distortion of lower symmetry was looked for, except any that an order of spins or orbitals brings, so the crystal may be unstable against one.", "The hull is built from a list of measured and predicted phases of these elements, in the same method. Most of those were relaxed by a learned potential and then loosely by DFT, which in a few left the potential's cell as it was.", "In our tests the cohesive energies of 22 transition metals missed by 0.4 eV per atom on average, and a compound carries its elements' errors in proportion.", "A label such as Mo1 counts that element's sites, in the structure's order.", "The formation energy is relative to bcc V, bcc Mo and trigonal Se.", "Our list of phases has no other structure of this formula, so none was compared.", "r²SCAN+rVV10 can give a metal moments that are too large, or that the real one lacks, and can choose the wrong order."], "caution": "Some of these results are doubtful; see the notes after them.", "values": {"formation_energy_eV_per_atom": -0.776, "energy_above_hull_meV_per_atom": 3, "cohesive_energy_eV_per_atom": 4.49, "band_gap_eV": 0.0, "states_at_fermi_level_per_eV_per_atom": 0.05, "unenhanced_sommerfeld_coefficient_mJ_per_K2_per_mol_of_atoms": 0.11, "density_g_per_cm3": 6.5, "volume_Å3_per_atom": 20.66, "magnetic_order": "ferromagnetic", "kind_of_order_is_decided_in_this_method": false, "net_moment_μB_per_formula_unit": 0.99, "dimensions_of_bonding": 2, "is_polar": false, "nearest_neighbours_Å": {"V–Se": 2.49, "Mo–Se": 2.53}, "neighbours": {"V": "6 Se at 2.49 Å and 6 V at 3.31 Å [VSe₆ trigonal prism]", "Mo1 and Mo2": "6 Se at 2.53 Å and 6 Mo at 3.31 Å [MoSe₆ trigonal prism]", "Se1, Se3 and Se4": "3 Mo at 2.53 Å", "Se2": "3 V at 2.49 Å"}, "lowest_mixture_of_other_formulas": [{"formula": "MoSe2", "space_group": "R3m", "share_of_atoms": 0.75, "formation_energy_eV_per_atom": -0.754, "structure_is_from": "the Materials Project"}, {"formula": "V5Se8", "space_group": "C2/m", "share_of_atoms": 0.187, "formation_energy_eV_per_atom": -0.987, "structure_is_from": "the Materials Project"}, {"formula": "V2Se9", "space_group": "C2/c", "share_of_atoms": 0.063, "formation_energy_eV_per_atom": -0.471, "structure_is_from": "the Materials Project"}], "energy_above_that_mixture_meV_per_atom": 3}, "structure": {"cell": {"a": 3.315, "c": 26.051}, "sites": [["V", "1a", 0, 0, 0], ["Mo", "1d", "1/3", "2/3", 0.5], ["Mo", "2g", 0, 0, 0.2496], ["Se", "2g", 0, 0, 0.4365], ["Se", "2h", "1/3", "2/3", 0.0609], ["Se", "2i", "2/3", "1/3", 0.1862], ["Se", "2i", "2/3", "1/3", 0.3131]], "relaxed_in": "r²SCAN+rVV10", "before_relaxation": {"source": "a calculated one, made by putting other elements into a structure from the Materials Project or the Crystallography Open Database and relaxing it with the learned potential PET-OMat", "space_group": "P-6m2", "cell": {"a": 3.325, "c": 29.631}, "sites": [["V", "1a", 0, 0, 0], ["Mo", "1d", "1/3", "2/3", 0.5], ["Mo", "2g", 0, 0, 0.2434], ["Se", "2g", 0, 0, 0.4437], ["Se", "2h", "1/3", "2/3", 0.0542], ["Se", "2i", "2/3", "1/3", 0.1871], ["Se", "2i", "2/3", "1/3", 0.2997]]}}, "notes_on_the_results": {"notes": ["The states at the Fermi level are averaged over about 0.1 eV. Its bands overlap so little that this average may be what gives it most of them, so they and the Sommerfeld coefficient are only rough.", "Through its 6 Se, V shares edges with 6 V. Through its 6 Se, each Mo shares edges with 6 Mo.", "The strongest bonds, judged by their lengths, form layers, and the shortest contact between those is Se–Se at 3.74 Å.", "The magnetic order is undecided, since the lowest states are too close to rank with confidence.", "The V ions lie on a symmetry axis and, by a rough count from the net moment, may have their d level partly filled, and no run started from a Jahn–Teller distortion that alternates from ion to ion. So r²SCAN+rVV10 could have missed a gap that needs such a distortion, or an order of the orbitals or charges.", "Any gap is under 0.05 eV, as the valence and conduction bands touch or nearly do. They are at most 0.03 eV apart.", "Its bands, in r²SCAN+rVV10, touch or overlap only slightly, and that functional can close a real gap."]}, "run_times": {"relaxation_and_ground_state": ["r²SCAN+rVV10 single point, 2 runs (12 atoms): 15 s (288 k-points, light settings) and 21 s (49 k-points, spin-polarised) on 4 vCPUs (AMD EPYC).", "r²SCAN+rVV10 single point, 8 runs (spin-polarised, light settings): from 13 s (12 atoms, 288 k-points) to 2.3 min (48 atoms, 72 k-points) on 16 vCPUs (AMD EPYC), summing to 8.5 min.", "r²SCAN+rVV10 relaxation, 4 runs (spin-polarised): from 24 s (12 atoms, 81 k-points, 9 steps) to 58 s (24 atoms, 225 k-points, 2 steps) on 16 vCPUs (AMD EPYC), summing to 2.4 min.", "r²SCAN+rVV10 single point (48 atoms, 72 k-points, spin-polarised, light settings): 6.4 min on 16 vCPUs (AMD EPYC).", "r²SCAN+rVV10 single point with band energies, 5 runs (12 atoms, 450 k-points, spin-polarised): from 27 s (bands at 13 k-points) to 72 s (bands at 305 k-points) on 16 vCPUs (AMD EPYC), summing to 3.5 min.", "Together these used 5.6 vCPU-hours."]}}